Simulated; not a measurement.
{"property": "XPS core-level shifts at a defect", "host": "α-quartz SiO₂", "formula": "SiO2", "space_group": "P3_221", "defect": "Mg on a site of Si next to an interstitial Na", "symbol": "Mg_Si–Na_i(-1)", "charge": -1, "series": ["Core-level shifts of Na in α-quartz SiO₂", "Core-level shifts of Mg in α-quartz SiO₂", "Core-level shifts of the host's atoms around a guest on a site of Si next to an interstitial Na in α-quartz SiO₂"], "method": "Every value is calculated by DFT, and not measured, in the plane-wave PAW program VASP 6.6.1. The cell has 144 sites, on a lattice from r²SCAN in our DFT code, with one mean-value k-point, a cutoff of 410 eV, a finer grid for the density than usual and the PAW files Mg_GW, Na_pv, O and Si_GW. The start is the lowest state of this charge in an earlier search of many sites, shapes and spins, in r²SCAN and HSE06. Its relaxation is in the meta-GGA r²SCAN, as a closed shell. That state's bonds, charges and core levels are used to choose at most three atoms, within 5.5 Å of the defect. On that structure, r²SCAN, the screened hybrid HSE06 and the GGA PBEsol give each one's binding energy as the difference of two total energies (ΔSCF), without and with a whole core hole. Its electron leaves the cell, the valence electrons relax, and the atoms and the other core electrons are held. The hole has no spin, and there is no spin–orbit coupling. Such an energy holds a constant of the PAW file, so only its shift is given, from a reference in the same supercell. Our own code aligns each cell with the perfect one by its far atoms' core levels, and takes out the potential of a charged defect's images, as Kumagai and Oba's point charges (Phys. Rev. B 89, 195205) in the crystal's calculated static permittivity. Bader charges are from critic2, with the smooth valence density summed in the whole density's basins, so they can differ from all-electron ones. The warm-ups start from neutral atoms' density, which in a charged cell draws a harmless warning from VASP's mixer (BRMIX).", "definitions": "A positive shift is to a higher binding energy. It's that between two peaks of one sample, with one Fermi level, in the limit of few defects. A defect that moves the Fermi level also moves all the peaks together, which isn't counted. A charged defect's own potential is counted, with no screening by free carriers or by a nearby defect of the other sign. The initial-state part is from the Kohn–Sham core level in the ground state, and the screening part is the rest, which is negative where the electrons screen the hole better than at the reference. The final state is the one that an SCF with a closed shell reached, and there are no satellites, widths or intensities. Few atoms lie beside a dilute defect, so a shift doesn't show that its peak could be seen. A small v is a vacancy.", "lab_check": "This method missed its lab check, whose mark was a mean miss of 25%. On 36 shifts of a host's atom with one or two known bonds changed, r²SCAN's mean miss was 0.63 eV, or 56% of the measured shifts' mean size (59% in HSE06 and 52% in PBEsol). Of the 34 that were measured at 0.3 eV or more, it gave 33 the right sign and 1 almost no shift, but it gave the smaller shift of Si–H in silicon the wrong sign. All are lines of O, C, Si, Ge or As, so no metal's line was checked, and none was measured at a lone defect in a bulk crystal. They are of the same bond at a surface, at an interface or in a film, where its strain, screening and charge differ. Our shift was too large in 13 of the 14 where our defect was charged (mostly O–H), and too small in 15 of the 22 where it was neutral. On 6 shifts between two forms of a guest, mostly in heavily doped or implanted samples, r²SCAN's mean miss was 2.55 eV (89%), with every sign right. Most of that miss is from two shifts in SiO₂ between forms of opposite charge, which it made about 2.5 times too large.", "known_error": "In our tests in r²SCAN, a cell about twice as large moved 35 shifts at 16 charged defects by a mean 0.02 eV (1.5% of their mean size) and at most 0.08, and 12 shifts at 6 neutral ones by a mean 0.04 eV (6%) and at most 0.15, at a deep defect in silicon. A cutoff of 600 eV with harder PAW files for the light elements moved 20 shifts by a mean 0.01 eV (0.7%). Like atoms' core levels in the perfect cells differ by up to 0.04 eV, and mostly by under 0.01, so a shift of under 0.1 eV means little. Searching 61 defects again, with three times the random moves, found a lower state at 7 of their 183 stable charges (4%).", "notes": ["In our test on one pair of gas molecules, the frozen core of this PAW file for Mg made the Mg 2p shift 13% larger than all-electron ΔSCF's in PySCF."], "lines": [{"line": "Na 1s", "atom": "Na1", "which": "the defect's own Na", "neighbours_in_r²SCAN": "7 O at 2.14 to 2.74 Å and 1 Mg at 2.63 Å", "Bader_charge_in_r²SCAN_e": 0.86, "against": "the line of Na_i(+1) in the same crystal", "shift_eV": {"r²SCAN": -2.55, "HSE06": -2.58, "PBEsol": -2.53}, "agreement_between_methods": "The three methods agree on the sign. They span 0.05 eV, or 2% of their mean size.", "parts_in_r²SCAN_eV": {"initial_state": -2.4, "screening": -0.15}, "alignment_and_images_included_in_r²SCAN_eV": -1.51, "reference_sites_in_r²SCAN": [{"neighbours": "6 O at 2.17 to 2.47 Å and 2 Si at 2.80 to 2.81 Å", "Bader_charge_e": 0.87}]}, {"line": "Mg 2p", "atom": "Mg2", "which": "the defect's own Mg", "neighbours_in_r²SCAN": "4 O at 1.84 to 1.94 Å and 1 Na at 2.63 Å", "Bader_charge_in_r²SCAN_e": 1.67, "against": "the line of Mg_Si(-2) in the same crystal", "shift_eV": {"r²SCAN": 1.31, "HSE06": 1.32, "PBEsol": 1.29}, "agreement_between_methods": "The three methods agree on the sign. They span 0.03 eV, or 2% of their mean size.", "parts_in_r²SCAN_eV": {"initial_state": 1.31, "screening": 0.0}, "alignment_and_images_included_in_r²SCAN_eV": 0.78, "reference_sites_in_r²SCAN": [{"neighbours": "4 O at 1.89 to 1.90 Å", "Bader_charge_e": 1.67}]}, {"line": "O 1s", "atom": "O5", "which": "the O whose bonds the defect changes most, or one of several such, which is on or near a site of its own, 1.9 Å from the nearest part of the defect", "neighbours_in_r²SCAN": "1 Si at 1.56 Å, 1 Mg at 1.93 Å and 1 Na at 2.14 Å", "Bader_charge_in_r²SCAN_e": -1.61, "against": "the line of O in the perfect crystal", "shift_eV": {"r²SCAN": -3.08, "HSE06": -3.12, "PBEsol": -2.99}, "agreement_between_methods": "The three methods agree on the sign. They span 0.13 eV, or 4% of their mean size.", "parts_in_r²SCAN_eV": {"initial_state": -2.9, "screening": -0.18}, "alignment_and_images_included_in_r²SCAN_eV": -0.72, "reference_sites_in_r²SCAN": [{"neighbours": "2 Si at 1.61 to 1.62 Å", "Bader_charge_e": -1.63}]}], "structure_in_r²SCAN": {"shape": "One Na lies between the sites, with 7 O at 2.14 to 2.74 Å and 1 Mg at 2.63 Å. One Mg lies 0.44 Å from a 4-fold site of Si, with 4 O at 1.84 to 1.94 Å and 1 Na at 2.63 Å. Those two atoms are 2.63 Å apart.", "largest_force_eV_per_Å": 0.02, "triplet_above_the_closed_shell_at_this_structure_and_k_point_eV": 6.16, "nearest_and_most_shifted_atoms": {"columns": "atom, x, y and z (Å from the defect's middle), Bader charge (e), and initial-state shift (eV; Mg 2p, Na 1s, O 1s and Si 2p) from its own site in the perfect crystal, or for one of the defect's own atoms from its reference", "rows": ["Na1 0.020 1.217 -0.493 +0.86 -2.40", "Mg2 -0.020 -1.216 0.493 +1.67 +1.31", "O3 -0.591 -2.859 1.096 -1.60 -3.09", "O4 1.711 -0.918 -0.159 -1.60 -3.01", "O5 -1.099 -0.548 -0.961 -1.61 -2.90", "O6 -0.156 0.337 1.639 -1.60 -2.90", "O7 -1.069 3.280 -0.347 -1.64 -0.13", "O8 1.661 2.120 0.977 -1.64 -0.73", "O9 1.899 0.909 -2.090 -1.64 -0.64", "O10 0.064 2.643 -2.582 -1.64 -0.18", "Si11 -0.053 3.850 -1.493 +3.25 -0.16", "Si12 0.799 1.427 2.224 +3.23 -1.57", "Si13 0.992 1.499 -3.291 +3.25 -0.41", "Si14 -1.641 -3.053 2.234 +3.23 -1.81", "Si15 2.487 -0.493 -1.437 +3.23 -1.65", "O16 1.376 4.067 -0.789 -1.63 -0.33", "Si17 -2.558 -0.643 -1.508 +3.24 -1.74"]}, "references": {"Mg_Si(-2)": "One Mg lies on a 4-fold site of Si, with 4 O at 1.89 to 1.90 Å.", "Na_i(+1)": "One Na lies between the sites, with 6 O at 2.17 to 2.47 Å and 2 Si at 2.80 to 2.81 Å."}, "primitive_cell_Å": ["4.9192 0.0000 0.0000", "-2.4596 4.2602 0.0000", "0.0000 0.0000 5.4160"], "supercell_matrix": [[-2, 1, 0], [-2, -3, 0], [2, 1, 2]], "nearest_image_Å": 13}, "run_times": ["r²SCAN relaxation in VASP, with core levels and a triplet's single point, 3 runs (144 to 145 atoms): 633 to 2,115 s each on 16 vCPUs (AMD EPYC).", "r²SCAN relaxation of the perfect cell in VASP, with core levels (144 atoms): 308 s on 16 vCPUs (AMD EPYC).", "r²SCAN single point in VASP, and its Bader charges in critic2, 4 runs (144 to 145 atoms): 388 to 456 s each on 16 vCPUs (AMD EPYC).", "r²SCAN single points without a core hole and with each, in VASP, from a semilocal warm-up, 4 runs (144 to 145 atoms): 286 to 1,861 s each on 16 vCPUs (AMD EPYC, Intel Xeon).", "HSE06 single point without a core hole, in VASP, from a semilocal warm-up, 4 runs (144 to 145 atoms): 541 to 732 s each on 16 vCPUs (AMD EPYC, Intel Xeon).", "HSE06 single point with a core hole, in VASP, from a semilocal warm-up, 6 runs (144 to 145 atoms): 591 to 1,012 s each on 16 vCPUs (AMD EPYC, Intel Xeon).", "PBEsol single points without a core hole and with each, in VASP, from a semilocal warm-up, 4 runs (144 to 145 atoms): 176 to 268 s each on 16 vCPUs (AMD EPYC).", "PBEsol single point without a core hole, in VASP, from a semilocal warm-up (144 atoms): 79 s on 16 vCPUs (Intel Xeon)."]}